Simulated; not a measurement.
{"formula": "HfSn", "space_group": "P2_13", "property": "electron–phonon coupling and superconductivity", "method": {"name": "Harmonic phonons and their coupling to the electrons by linear response in PBEsol, with spin–orbit coupling, and then the isotropic Eliashberg equations, with an assumed μ* of 0.13, the conventional value (arXiv:cond-mat/9604124), which we take at the phonons' root mean square energy", "program": "dft", "known_error": "In our tests on 11 heavy superconductors it gave 0.4 to 3.4 times the measured transition temperatures, and typically 0.8 times."}, "notes": ["The mesh of phonons stands for a supercell 17 Å wide. The electrons' smearing of 0.4 eV, with which the phonons were calculated, can hide a weak charge-density wave. For the sums over the Fermi surface, the phonons and their coupling were interpolated onto a much denser mesh.", "Spin fluctuations are left out, and if they are strong here they would lower the transition, or remove it.", "Our own script gets the gap at 0 K, which is Δ and not 2Δ, from the isotropic transition by Mitrović's fit, the coherence length from that gap, and the penetration depth from λ and the plasma energy, as means over directions for a crystal without defects.", "It's in PBEsol since we don't run r²SCAN's linear response with spin–orbit coupling."], "caution": "Some of these results are doubtful; see the notes after them.", "values": {"electron_phonon_coupling_lambda": 1.12, "lambda_by_the_element_that_moves": {"Hf": 0.62, "Sn": 0.5}, "three_lowest_branches_share_of_lambda_percent": 44, "most_strongly_coupled_share_of_the_zone_that_gives_half_of_lambda_percent": 40, "superconducting_temperature_K": 5.5, "superconducting_temperature_at_other_mu_star_K": {"0.10": 6.6, "0.16": 4.5}, "superconducting_temperature_anisotropic_K": 5.7, "superconducting_temperature_by_mcmillans_formula_K": 5.2, "superconducting_temperature_by_allen_and_dynes_formula_K": 5.7, "superconducting_gap_meV": 0.95, "gap_spread_percent": 22, "london_penetration_depth_nm": 93, "coherence_length_nm": 31, "sommerfeld_coefficient_with_phonon_enhancement_mJ_per_K2_per_mol_of_formula_units": 9.3, "states_of_both_spins_at_fermi_level_per_eV_per_atom": 0.93, "plasma_energy_eV": 3.1, "root_mean_square_fermi_speed_1e6_m_per_s": 0.29, "coupling_weighted_logarithmic_mean_phonon_energy_meV": 6.3, "coupling_weighted_root_mean_square_phonon_energy_meV": 9.8, "lambda_times_mean_square_phonon_energy_meV2": 110, "phonon_energy_below_which_half_of_lambda_lies_meV": 7.5, "highest_phonon_energy_meV": 24}, "structure": {"cell": {"a": 5.643}, "sites": [["Hf", "4a", 0.107, 0.107, 0.107], ["Sn", "4a", 0.4066, 0.4066, 0.4066]], "relaxed_in": "r²SCAN", "starting_structure": "a measured one from the Crystallography Open Database"}, "ground_state": {"method": "r²SCAN", "program": "dft", "energy_above_hull_meV_per_atom": 98, "magnetic_order": "none"}, "notes_on_the_results": {"notes": ["The values aren't for the structure given, but for the one to which it relaxes again in PBEsol without spin–orbit coupling, where its volume is 2.5% smaller.", "The density of states is averaged over much less than 0.1 eV, and a mean over that range differs from it.", "The anisotropic transition temperature is from equations that let the gap vary over the Fermi surface, and follow the density of states away from the Fermi level. At a quarter of that temperature, the middle 90% of the states at the Fermi level have gaps of 0.86 to 1.07 meV, a spread of 22% of their mean.", "With an eighth of the points on the mesh for the Fermi surface, λ comes out 5% higher, and the transition within 0.1 K. The full mesh's density of states is within 3% of the converged one. There were 2 runs, in which the phonons' mesh, the k-points and the Fermi surface's mesh stood for supercells of the following widths. At 11, 34 and 90 Å, some phonons came out imaginary between the calculated wavevectors. The run at 17, 34 and 101 Å gave this result. Since another run had very soft or imaginary phonons, the crystal may be nearly unstable, and the result is rougher than usual."]}, "run_times": {"this_property": ["PBEsol single point, 2 runs (8 atoms): 6 s (54 k-points) and 17 s (500 k-points) on 4 vCPUs (AMD EPYC).", "PBEsol relaxation (8 atoms, 250 k-points, 5 steps): 14 s on 4 vCPUs (AMD EPYC).", "PBEsol+SOC DFPT electron–phonon coupling with its ground state, Boltzmann resistivity and Eliashberg equations, completed despite an imaginary phonon (8 atoms, 6×6×6 k-mesh, 2×2×2 q-mesh, 16×16×16 fine k- and q-mesh): 26 min on 60 vCPUs (Intel Xeon).", "PBEsol+SOC DFPT electron–phonon coupling with its ground state, Boltzmann resistivity and Eliashberg equations (8 atoms, 6×6×6 k-mesh, 3×3×3 q-mesh, 18×18×18 fine k- and q-mesh): 19 min on 60 vCPUs (AMD EPYC).", "Together these used 46 vCPU-hours."]}}